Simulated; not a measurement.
{"formula": "Ti2Pd3Al", "space_group": "Cmmm", "property": "orbital make-up of the electronic states", "method": {"name": "r²SCAN, with Löwdin's projections of the states", "program": "our DFT code", "known_error": "In our tests on 61 crystals, our DFT code and VASP agreed within 0.05 eV on a centre and 1 point on a share nine times in ten, but another choice of orbitals often changes a share by 10 to 60% of itself, and typically moves a centre by 0.1 eV, or by 0.3 for an early metal's d and 0.7 for a metal's p."}, "notes": ["Our DFT code projects the states on free atoms' orbitals, made orthogonal by Löwdin's method, and our own script averages over energy, so counts and shares are approximate.", "A shell's centre is the mean energy of the middle 80% of its filled states, over all its element's atoms, and its marks are the means around their 10% and 90% points. Its count includes its share of the bonds, so a formally empty shell has one too.", "Energies are from the Fermi level, and states are counted down to −12 eV, or −17 for Ti 3d and Al 3p. A shell may have gaps between its marks, so its centre is a mean and needn't be a level. Weight in a distant band can pull a mark far out, and the centre too.", "Densities of states are of both spins, and are converged to about 5%, except beside narrow peaks and in dips. Those at the Fermi level are averaged over about 0.1 eV, so beside a steep edge they take in its tail.", "The rest of the states lies in shells that aren't named, such as most elements' outer s, or in no orbital, as between the atoms. Most metals' empty p shells aren't projected on, so their neighbours' counts and shares take in part of that weight.", "The remaining notes are on the crystal's structure and ground state.", "r²SCAN can give a metal moments that are too large, or that the real one lacks, and can choose the wrong order."], "caution": "The crystal's structure or ground state is in some doubt; see the notes after the results.", "structure": {"cell": {"a": 4.127, "b": 12.35, "c": 7.125}, "sites": [["Ti", "2a", 0, 0, 0], ["Ti", "2d", 0, 0, 0.5], ["Ti", "4i", 0, 0.3348, 0], ["Pd", "4l", 0, 0.5, 0.2693], ["Pd", "8n", 0, 0.1666, 0.2699], ["Al", "4j", 0, 0.3317, 0.5]], "relaxed_in": "r²SCAN", "starting_structure": "a calculated one from the Alexandria database"}, "values": {"filled_shells": {"Ti 3d": {"electrons_per_atom": 2.8, "centre_eV": -1.97, "lower_mark_eV": -5.0, "upper_mark_eV": -0.2}, "Pd 4d": {"electrons_per_atom": 9.2, "centre_eV": -4.04, "lower_mark_eV": -5.4, "upper_mark_eV": -2.5}, "Al 3p": {"electrons_per_atom": 2.4, "centre_eV": -3.95, "lower_mark_eV": -6.9, "upper_mark_eV": -0.8}}, "states_at_the_fermi_level_per_eV_per_atom": 0.7, "mean_states_per_eV_per_atom_in_ranges_from_the_fermi_level": {"−1.5 to 0 eV": 0.6, "−0.3 to 0 eV": 0.69, "0 to 0.3 eV": 0.76, "0 to 1.5 eV": 0.98}, "shares_at_the_fermi_level_percent": {"Ti 3d": 55, "Pd 4d": 25, "Al 3p": 8, "the rest": 13}, "states_at_the_fermi_level_per_eV_per_atom_of_its_element": {"Ti 3d": 1.15, "Pd 4d": 0.34, "Al 3p": 0.32}}, "ground_state": {"method": "r²SCAN", "program": "our DFT code", "energy_above_hull_meV_per_atom": 26, "magnetic_order": "antiferromagnetic", "kind_of_order_is_decided_in_this_method": false}, "notes_on_the_results": {"notes": ["Within 1.5 eV of the Fermi level the density of states, per eV and atom and averaged over about 0.1 eV, is highest (1.18) at +0.95 eV. Within 1.5 eV of the Fermi level it is lowest (0.40) at −1.45 eV.", "The remaining notes are on the crystal's structure and ground state.", "The magnetic order is undecided, since the lowest states are too close to rank with confidence."]}, "run_times": {"this_property": ["Our DFT code, r²SCAN single point with density of states (24 atoms, 243 k-points, 1,445-point k-mesh for the density of states, spin-polarised): 5.6 min on 16 vCPUs (AMD EPYC)."]}}